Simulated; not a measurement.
{"formula": "Cu5V2O10", "space_group": "P2_1/c", "property": "band gap", "method": {"name": "HSE06, without phonons or spin–orbit coupling", "program": "dft", "known_error": "In our tests on nine magnetic oxides of copper, HSE06's gap was always wider than the measured one, by 1.4 eV on average."}, "notes": ["The least direct gap is taken within one spin.", "Excitations within a partly filled d shell can absorb light far below this gap.", "Coordinates of k are in the reciprocal axes of the conventional cell.", "The remaining notes are on the crystal's structure and ground state.", "r²SCAN can choose the wrong magnetic order, or give one to a crystal that really has none."], "values": {"band_gap_eV": 2.93, "gap_type": "between opposite spins", "valence_top_at": "Γ", "conduction_bottom_at": "zone-boundary point k = (0.5, 0, 0)", "least_direct_gap_eV": 3.12, "least_direct_gap_at": "zone-boundary point k = (0.5, 0, 0)", "sizes_of_the_largest_moments_within_atomic_spheres_μB": {"Cu": 0.74, "O": 0.17}}, "measured": ["Measured on Cu5V2O10 (P21/c): band gap 2.03 eV (film, spectroscopic ellipsometry)."], "structure": {"cell": {"a": 8.376, "b": 6.183, "c": 16.195, "beta": 108.29}, "sites": [["Cu", "4e", 0.0245, 0.0704, 0.0875], ["Cu", "4e", 0.0609, 0.576, 0.1033], ["Cu", "4e", 0.159, 0.1333, 0.7812], ["Cu", "4e", 0.2696, 0.2339, 0.9806], ["Cu", "4e", 0.3688, 0.1991, 0.6727], ["V", "4e", 0.2164, 0.669, 0.8309], ["V", "4e", 0.4358, 0.6865, 0.6066], ["O", "4e", 0.0382, 0.1926, 0.9743], ["O", "4e", 0.0737, 0.6544, 0.7277], ["O", "4e", 0.1317, 0.1991, 0.6604], ["O", "4e", 0.1716, 0.0465, 0.3919], ["O", "4e", 0.1878, 0.5797, 0.3744], ["O", "4e", 0.2928, 0.6198, 0.1133], ["O", "4e", 0.3328, 0.0649, 0.0855], ["O", "4e", 0.3962, 0.1594, 0.7978], ["O", "4e", 0.4055, 0.6502, 0.8199], ["O", "4e", 0.4901, 0.2473, 0.4739]], "relaxed_in": "r²SCAN", "starting_structure": "a measured one from the Crystallography Open Database"}, "ground_state": {"method": "r²SCAN", "program": "dft", "energy_above_hull_meV_per_atom": 14, "band_gap_eV": 0.76, "magnetic_order": "ferrimagnetic"}, "notes_on_the_results": {"notes": ["The valence top is in the majority spin, and the conduction bottom in the other."]}, "run_times": {"this_property": ["HSE06 single point with band energies (68 atoms, 6 k-points, bands at 3 k-points, spin-polarised): 2.3 min on 32 vCPUs (AMD EPYC)."]}}